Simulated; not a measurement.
{"formula": "Sr2HfO4", "space_group": "Pbam", "property": "Bader charges", "method": {"name": "r²SCAN, with Bader's analysis of the density", "program": "our DFT code", "known_error": "In our tests on over 100 crystals, our DFT code's and VASP's mean charges of an element differed by 0.01 e in the median, and by about 0.3 e at most, in perchlorates, where our DFT code's match a calculation with all the electrons."}, "notes": ["A Bader charge is not an oxidation state: in a salt it's usually smaller, and in an alloy it also counts how the atoms share the space.", "Our own script averages the atoms' charges, and gives any maximum of the density on a bond between two like atoms of a non-metal or metalloid to those atoms.", "The values leave out spin–orbit coupling.", "The remaining notes are on the crystal's structure and ground state.", "The gap in r²SCAN is typically 20 to 30% too narrow, by our tests."], "caution": "The crystal's structure or ground state is in some doubt; see the notes after the results.", "structure": {"cell": {"a": 6.047, "b": 10.249, "c": 3.352}, "sites": [["Sr", "4g", 0.0665, 0.3204, 0], ["Hf", "2b", 0, 0, 0.5], ["O", "4g", 0.2129, 0.0461, 0], ["O", "4h", 0.1314, 0.8149, 0.5]], "relaxed_in": "r²SCAN", "starting_structure": "a calculated one from the Materials Project"}, "values": {"mean_charges_e": {"Sr": 1.57, "Hf": 2.67, "O": -1.45}, "mean_basin_volumes_Å3": {"Sr": 16.4, "Hf": 10.4, "O": 15.2}}, "ground_state": {"method": "r²SCAN", "program": "our DFT code", "energy_above_hull_meV_per_atom": 47, "magnetic_order": "none"}, "notes_on_the_results": {"notes": ["The remaining notes are on the crystal's structure and ground state.", "Another structure of this formula, one from the Materials Project in space group P4_2/ncm, lies 36 meV per atom below the crystal."]}, "run_times": {"this_property": ["Our DFT code, r²SCAN single point with Bader charges (14 atoms, 180 k-points): 21 s on 4 vCPUs (AMD EPYC)."]}}